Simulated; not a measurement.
{"formula": "SrN2I2", "space_group": "C2/m", "property": "Bader charges", "method": {"name": "r²SCAN+rVV10, with Bader's analysis of the density", "program": "our DFT code", "known_error": "In our tests on over 100 crystals, our DFT code's and VASP's mean charges of an element differed by 0.01 e in the median, and by about 0.3 e at most, in perchlorates, where our DFT code's match a calculation with all the electrons."}, "notes": ["A Bader charge is not an oxidation state: in a salt it's usually smaller, and in an alloy it also counts how the atoms share the space.", "Our own script averages the atoms' charges, and gives any maximum of the density on a bond between two like atoms of a non-metal or metalloid to those atoms.", "The values leave out spin–orbit coupling.", "The remaining notes are on the crystal's structure and ground state.", "The gap in r²SCAN+rVV10 is typically 20 to 30% too narrow, by our tests.", "With spin–orbit coupling a gap in r²SCAN+rVV10 is usually too narrow, so it needn't be nearer the real one than the gap without."], "caution": "The crystal's structure or ground state is in some doubt; see the notes after the results.", "structure": {"cell": {"a": 8.139, "b": 4.738, "c": 9.782, "beta": 91.68}, "sites": [["Sr", "2a", 0, 0, 0], ["N", "4i", -0.0666, 0, 0.4903], ["I", "4i", 0.3408, 0, 0.1866]], "relaxed_in": "r²SCAN+rVV10", "starting_structure": "a calculated one from the Alexandria database"}, "values": {"mean_charges_e": {"Sr": 1.54, "N": -0.01, "I": -0.76}, "mean_basin_volumes_Å3": {"Sr": 20.4, "N": 19.8, "I": 56.7}}, "ground_state": {"method": "r²SCAN+rVV10", "program": "our DFT code", "energy_above_hull_meV_per_atom": 24, "magnetic_order": "none"}, "notes_on_the_results": {"notes": ["The basins leave out 8% of the cell, where the density is under 0.001 electrons per bohr³.", "The remaining notes are on the crystal's structure and ground state.", "The crystal's relaxation moved far from the starting structure."]}, "run_times": {"this_property": ["Our DFT code, r²SCAN+rVV10 single point with Bader charges (5 atoms, 192 k-points): 10 s on 4 vCPUs (AMD EPYC)."]}}